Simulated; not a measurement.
{"formula": "LaIr4Zn8", "space_group": "I4/mmm", "property": "plasma frequency and Fermi velocity", "method": {"name": "r²SCAN", "program": "The DFT code and BoltzTraP2 26.3.1", "known_error": "In our tests on 28 metals, its plasma frequencies missed the measured ones by 13% in the median and were mostly too high, most of all in the magnets Fe and FeSn, at 1.7 and 2.6 times the measured."}, "notes": ["BoltzTraP2 interpolated the bands from 714 irreducible k-points. The sums over the Fermi surface are at 300 K, without spin–orbit coupling. The plasma frequency is Drude's, unscreened. All electrons are taken to have one mean free path λ, which isn't calculated. Correlations that make electrons heavier are left out."], "structure": {"cell": {"a": 8.589, "c": 5.581}, "sites": [["La", "2a", 0, 0, 0], ["Ir", "8f", 0.25, 0.25, 0.25], ["Zn", "8i", 0.3426, 0, 0], ["Zn", "8j", 0.2694, 0.5, 0]], "relaxed_in": "r²SCAN", "starting_structure": "a calculated one from the Alexandria database"}, "values": {"plasma_frequency_eV": 4.47, "rms_fermi_velocity_1e5_m_per_s": 5.98, "resistivity_times_mean_free_path_1e-16_ohm_m2": 16.0, "lowest_plasma_frequency_eV": 3.61, "highest_plasma_frequency_eV": 4.84, "resistivity_times_mean_free_path_along_best_axis_1e-16_ohm_m2": 14.4, "resistivity_times_mean_free_path_along_worst_axis_1e-16_ohm_m2": 20.4}, "ground_state": {"method": "r²SCAN", "program": "dft", "energy_above_hull_meV_per_atom": 46, "magnetic_order": "none"}, "notes_on_the_results": {"notes": ["The plasma frequency is 4.84 eV in the ab plane and 3.61 along c, with a root mean square of 4.47. On their own k-mesh, these sums have 0.34 states per eV and atom at the Fermi level.", "The resistivity times λ is 14.4 × 10⁻¹⁶ Ω m² in the ab plane and 20.4 along c, with a harmonic mean of 16.0."]}, "run_times": {"this_property": ["r²SCAN single point with band energies (13 atoms, 256 k-points, bands at 46 k-points): 21 s on 4 vCPUs (AMD EPYC).", "r²SCAN single point with band energies, 6 runs (13 atoms, 256 k-points): from 8 s (bands at 265 k-points) to 30 s (bands at 714 k-points) on 16 vCPUs (AMD EPYC), summing to 1.9 min.", "BoltzTraP2, band interpolation and Boltzmann transport, 4 runs (13 atoms, 8 bands): from 5 s (46 irreducible k-points) to 9 s (714 irreducible k-points) on 4 vCPUs (AMD EPYC), summing to 30 s.", "Together these used 33 vCPU-minutes."]}}